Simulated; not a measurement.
{"formula": "PON", "space_group": "Cc", "property": "Seebeck coefficient against doping and temperature", "of": {"carriers": "electrons"}, "method": {"name": "Boltzmann equation at a constant relaxation time, on HSE06's bands with spin–orbit coupling, as our own script fitted them to its levels and r²SCAN's", "program": "The DFT code and BoltzTraP2 26.3.1", "known_error": "In our only tests with gaps over 1 eV in r²SCAN, on three oxides and TiCoSb, whose gaps reach 2.2 eV, it fell short of all 14 measured coefficients, typically by a third."}, "notes": ["BoltzTraP2 interpolated the bands from 319 k-points that symmetry leaves distinct, and misses further points near the edges by about 1 meV.", "Each mass is that of one parabolic band with as many electrons and the same conductivity or Seebeck coefficient.", "The values without an axis are for grains of all orientations side by side. In so low a symmetry the axes are the conductivity's principal ones, which are found anew at each doping and temperature.", "While one sign of carrier conducts, the coefficient depends on how the relaxation time changes with energy, and not on its length. The second set of values has scattering in proportion to the density of states, which in doped crystals missed measurements by more, nearly always falling short, and sometimes had the wrong sign.", "Doping only moves the Fermi level in the static crystal's bands, which is crude at 10²¹ per cm³. Phonon drag and polarons are left out, and whether the crystal can be so doped or so heated isn't calculated.", "The remaining notes are on the crystal's structure and ground state.", "The gap in r²SCAN is typically 20 to 30% too narrow, by our tests."], "caution": "Some of these results are doubtful; see the notes after them.", "values": {"net_doping_per_cm3": [1e+18, 1e+19, 1e+20, 1e+21], "seebeck_coefficient_microvolt_per_K": {"300 K": [-501, -306, -130, -37], "600 K": [-595, -398, -209, -76], "900 K": [-656, -458, -266, -114]}, "seebeck_coefficient_with_scattering_by_density_of_states_microvolt_per_K": {"300 K": [-449, -256, -91, -9], "600 K": [-538, -342, -155, -23], "900 K": [-590, -392, -200, -44]}, "seebeck_coefficient_by_axis_microvolt_per_K": {"best conducting": {"300 K": [-504, -308, -133, -41], "600 K": [-601, -403, -215, -83], "900 K": [-665, -467, -275, -124]}, "second": {"300 K": [-500, -304, -128, -35], "600 K": [-592, -395, -206, -72], "900 K": [-651, -453, -260, -107]}, "third": {"300 K": [-499, -303, -126, -25], "600 K": [-586, -388, -198, -56], "900 K": [-638, -440, -247, -91]}}, "conductivity_over_relaxation_time_1e18_per_ohm_m_s": {"300 K": [0.027, 0.27, 2.6, 22], "600 K": [0.026, 0.26, 2.5, 21], "900 K": [0.024, 0.24, 2.3, 20]}, "conductivity_over_relaxation_time_by_axis_1e18_per_ohm_m_s": {"best conducting": {"300 K": [0.041, 0.41, 4.1, 37], "600 K": [0.04, 0.4, 3.9, 36], "900 K": [0.038, 0.38, 3.8, 35]}, "second": {"300 K": [0.023, 0.23, 2.2, 17], "600 K": [0.021, 0.21, 2.0, 16], "900 K": [0.019, 0.19, 1.9, 15]}, "third": {"300 K": [0.018, 0.18, 1.7, 11], "600 K": [0.016, 0.16, 1.5, 10], "900 K": [0.014, 0.14, 1.3, 9.7]}}, "fermi_level_above_the_conduction_band_bottom_eV": {"300 K": [-0.09, -0.02, 0.06, 0.29], "600 K": [-0.23, -0.11, 0.03, 0.28], "900 K": [-0.4, -0.22, -0.02, 0.25]}, "conductivity_mass_in_electron_masses": {"300 K": [1.0, 1.0, 1.1, 1.3], "600 K": [1.1, 1.1, 1.1, 1.4], "900 K": [1.2, 1.2, 1.2, 1.4]}, "seebeck_mass_in_electron_masses": {"300 K": [1.1, 1.1, 1.1, 1.2], "600 K": [1.1, 1.1, 1.1, 1.3], "900 K": [1.2, 1.2, 1.2, 1.4]}, "highest_power_factor_over_relaxation_time_1e10_W_per_m_K2_s": {"300 K": 4.5, "600 K": 13, "900 K": 26}, "doping_at_that_power_factor_per_cm3": {"300 K": 1e+20, "600 K": 3e+20, "900 K": 1e+21}, "seebeck_coefficient_at_that_power_factor_microvolt_per_K": {"300 K": -130, "600 K": -127, "900 K": -114}, "gap_of_these_bands_eV": 6.71}, "structure": {"cell": {"a": 6.555, "b": 6.573, "c": 4.619, "beta": 130.81}, "sites": [["P", "4a", 0, 0.1399, 0], ["O", "4a", 0.0717, 0.0609, 0.7476], ["N", "4a", 0.1921, 0.3201, 0.2515]], "relaxed_in": "r²SCAN", "starting_structure": "a calculated one from the Alexandria database"}, "ground_state": {"method": "r²SCAN", "program": "dft", "energy_above_hull_meV_per_atom": 0, "magnetic_order": "none"}, "notes_on_the_results": {"notes": ["The bands are r²SCAN's, corrected by a fit to HSE06's own levels at 72 k-points. Near the edges the fit misses a point that is left out of it by about 1 meV, on average.", "The bands have a gap of 6.71 eV, against a gap of 5.77 eV in r²SCAN with spin–orbit coupling.", "Within 0.3 eV of their bottom, the conduction bands have minima at Γ (one valley).", "The highest power factor is sought among the dopings of 10¹⁷ to 10²¹ per cm³ that give the coefficient the carriers' own sign, and leave the Fermi level within 0.5 eV of the gap. At 900 K it is still rising at one of those limits."]}, "run_times": {"this_property": ["r²SCAN+SOC single point with band energies, 2 runs (6 atoms, 5×5×5 k-mesh): 7 s (bands at 150 k-points) and 11 s (bands at 197 k-points) on 16 vCPUs (AMD EPYC).", "r²SCAN+SOC single point with band energies, 2 runs (6 atoms, 5×5×5 k-mesh): 19 s (bands at 12 k-points) and 21 s (bands at 24 k-points) on 4 vCPUs (Intel Xeon).", "Gaussian-process model of a hybrid's correction to the bands, 3 runs: 1 to 2 s each on 4 vCPUs, summing to 4 s.", "HSE06+SOC single point with band energies, 2 runs (6 atoms, 4×4×4 k-mesh, light settings): 14 s (bands at 20 k-points) and 20 s (bands at 28 k-points) on 16 vCPUs (AMD EPYC).", "BoltzTraP2, band interpolation and Boltzmann transport (6 atoms, 8 bands, 319 irreducible k-points): 8 s on 4 vCPUs (Intel Xeon).", "BoltzTraP2, band interpolation and search for valleys (6 atoms, 8 bands, 319 irreducible k-points): 2 s on 4 vCPUs (AMD EPYC).", "Together these used 17 vCPU-minutes."]}}